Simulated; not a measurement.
{"formula": "K4CdNp3O12", "space_group": "Im-3m", "property": "Mössbauer parameters", "of": {"nucleus": "237Np"}, "method": {"name": "r²SCAN", "program": "dft", "known_error": "In our tests its isomer shifts missed 6 measured ones by 6 mm/s on average, of a range of 92."}, "notes": ["The parameters are for atoms at rest. They are calculated with harder PAW data than usual. Velocities are for the γ ray of 59.54 keV. They are calculated without the U, on the structure and in the magnetic order that r²SCAN+U gave. The coupling is eQVzz, for the ground level's tabulated quadrupole moment Q of +3886 mb (Stone, IAEA, INDC(NDS)-0833, 2021).", "The isomer shift is against NpAl₂, from the density at the nucleus by a straight line that is fitted to the measured shifts of 6 sites. So few sites, of which only one is in a metal, make the known error itself unsure. The one of Np(VI) was missed by 16 mm/s when it was left out of the fit. We haven't compared this nucleus's calculated couplings with measured ones.", "Spin–orbit coupling is left out, which can move the gradients at and beside Np. In our tests it moved some heavy elements' by next to nothing, and Bi's in Bi₂Se₃ by over half.", "The gradients are those of the magnetic state, whose order, uneven filling of the orbitals or slight distortion can give a site a gradient or an asymmetry that the structure's symmetry forbids.", "The line was fitted to shifts from −57 to +35 mm/s, so one outside that range may be further off.", "The remaining notes are on the crystal's structure and ground state.", "The ground state's moments on neptunium are the spins alone, without the orbital moments that spin–orbit coupling brings. The real moments on neptunium, and their order, may be quite different, or they may vanish.", "With spin–orbit coupling a gap in r²SCAN+U is usually too narrow, so it needn't be nearer the real one than the gap without.", "r²SCAN+U can choose the wrong magnetic order, or give one to a crystal that really has none."], "caution": "The crystal's structure or ground state is in some doubt; see the notes after the results.", "structure": {"cell": {"a": 8.503}, "sites": [["K", "8c", 0.25, 0.25, 0.25], ["Cd", "2a", 0, 0, 0], ["Np", "6b", 0, 0.5, 0.5], ["O", "12d", 0.25, 0, 0.5], ["O", "12e", 0.2723, 0, 0]], "relaxed_in": "r²SCAN+U (U = 1 eV on Np)", "starting_structure": "a calculated one from the Alexandria database"}, "values": {"sites": {"Np": {"isomer_shift_mm_per_s": -61, "quadrupole_coupling_mm_per_s": null}}}, "ground_state": {"method": "r²SCAN+U", "program": "dft", "energy_above_hull_meV_per_atom": 0, "magnetic_order": "antiferromagnetic"}, "notes_on_the_results": {"notes": ["At Np the calculation gives a quadrupole coupling eQVzz of +73.39 mm/s, from Vzz = +37.5 along ⟨100⟩ (towards a neighbouring O) and η = 0, with Vzz in 10²¹ V/m².", "No quadrupole coupling is given as a value, since the f shell may be partly filled, and this calculation can't be relied on for which of its orbitals are filled.", "No hyperfine field is given, since at Np it usually comes mostly from the 5f electrons' orbital moment, which needs spin–orbit coupling.", "The remaining notes are on the crystal's structure and ground state.", "The electrons with a U may settle in several states, and this is the lowest that a search found in this cell.", "The ground state's band edges weren't searched for again with spin–orbit coupling, so its gap with that may be too wide."]}, "run_times": {"this_property": ["r²SCAN single point (40 atoms, 3×3×3 k-mesh, spin-polarised): 52 s on 4 vCPUs (AMD EPYC).", "r²SCAN single point (40 atoms, 54 k-points, spin-polarised): 29 s on 16 vCPUs (AMD EPYC).", "r²SCAN single point with electric field gradients (40 atoms, 54 k-points, spin-polarised, 800 eV cutoff): 73 s on 16 vCPUs (AMD EPYC).", "Together these used 31 vCPU-minutes."]}}